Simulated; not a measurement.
{"formula": "Ag2TiV2S6", "space_group": "C2/m", "property": "magnetocrystalline anisotropy and orbital moments", "method": {"name": "r²SCAN with spin–orbit coupling, in the projected form, by second variation", "program": "dft", "known_error": "Our tests hardly cover such a crystal, and so don't give its error. r²SCAN has no unique form for spins that can tilt. On 60 random magnets with small cells, in the DFT code but with older PAW data and coarser k-meshes, the spin–orbit part in its multicollinear form, which we trust less, differed from the projected form's by a median of 21%, and had the other sign for 6. In the projected form, second variation came within 10% of self-consistent runs for 56 of the 58 of those that had both."}, "notes": ["These values belong to the calculated collinear order, which may well not be the real one, and another order would have others.", "The anisotropy is for 0 K, and includes the dipolar energy. We haven't tested the orbital moments against measurements.", "An element's sites are numbered as they come in the structure.", "The remaining notes are on the crystal's structure and ground state.", "r²SCAN can choose the wrong magnetic order, or give one to a crystal that really has none."], "caution": "Some of these results are doubtful; see the notes after them.", "values": {"anisotropy_constant_MJ_per_m3": 0.024, "anisotropy_energy_meV_per_magnetic_atom": 0.017, "easy_axis": "b", "hard_axis": "[−0.97 0 1]", "direction_is_clear_of_the_known_error": false, "orbital_moments_μB": {"spins along b": {"Ti": -0.004, "V": -0.026, "S1": 0.003}, "spins along [302]": {"Ti": -0.003, "V": -0.023, "S1": 0.001}}}, "structure": {"cell": {"a": 5.962, "b": 10.366, "c": 7.659, "beta": 105.99}, "sites": [["Ag", "4g", 0, 0.1748, 0], ["Ti", "2c", 0, 0, 0.5], ["V", "4h", 0, 0.3536, 0.5], ["S", "4i", 0.403, 0, 0.6985], ["S", "8j", 0.0985, 0.1714, 0.3198]], "relaxed_in": "r²SCAN", "starting_structure": "a calculated one from the Alexandria database"}, "ground_state": {"method": "r²SCAN", "program": "dft", "energy_above_hull_meV_per_atom": 20, "magnetic_order": "antiferromagnetic", "kind_of_order_is_decided_in_this_method": false}, "notes_on_the_results": {"notes": ["In the calculated order, spins are parallel out to 7.33 Å, and opposed in all of the V–V pairs at 7.66 Å and in all at 7.72 Å. The real crystal's pattern can be another.", "These values may be far off, even in sign, since it is an insulator whose Ti has 0 of one spin's d orbitals, and none of the other's, over 80% full.", "Spin–orbit coupling is added to the collinear state by second variation. In r²SCAN the spin moments within atomic spheres are Ti ±0.23, V ±1.62, S1 ±0.09, S2 ±0.04 μB. Without spin–orbit coupling, and on a rough k-mesh, the gap is about 0.2 eV.", "The easiest direction comes out as b. Spins along [302] cost 0.0168 meV per magnetic atom more, and along [−0.97 0 1], the hardest, 0.0747. The barrier between the first two is K = 0.0237 MJ/m³, to within about 0.0009 from the k-points and their smearing. K is less than semilocal functionals usually miss by in an insulator, so which direction is easier isn't settled.", "In meV per magnetic atom, the energy along [302] less that along b is made of −0.0013 from spin–orbit coupling in second variation and +0.0182 from the dipolar fields between the atoms (without a sample's shape). Half the change in each element's spin–orbit energy is Ag −0.0051, Ti +0.0009, V −0.0044, S +0.0072. That splits what two elements cause together equally between them, and would add up to the first part if second order were exact.", "Orbital moments are means over a site's atoms, projected on orthogonalised (Löwdin) atomic orbitals, in second variation, and positive where parallel to the atom's spin.", "The elements' parts nearly cancel, so second variation may be far off a self-consistent result.", "The dipolar part is summed over the spin density of the run without spin–orbit coupling. It leaves out each atom's field on itself, taking an atom to be all the points that lie nearest to it. With touching spheres as the atoms, it would be +0.0176 meV per magnetic atom, in place of +0.0182.", "In its projected form, r²SCAN sees the spin density only along the direction that is being tested, so a tilt of the spins away from that direction has no exchange field.", "The finest k-mesh has 360 points, with a smearing of 0.05 eV. The directions are compared by their free energies at that smearing. The PAW data and the cutoff, of 462 eV, are the defaults of the DFT code.", "The remaining notes are on the crystal's structure and ground state.", "The magnetic order is undecided, since the lowest states are too close to rank with confidence.", "Calculated moments can open a gap as narrow as this crystal's in one that is really a metal, as r²SCAN's do in TaSe₂, though a real gap may also be wider."]}, "run_times": {"this_property": ["r²SCAN single point (22 atoms, 45 k-points, spin-polarised): 24 s on 8 vCPUs (Intel Xeon).", "NumPy and SciPy, dipolar sum over the spin density: 15 s on 8 vCPUs (Intel Xeon).", "r²SCAN single point with force-theorem magnetic anisotropy, continued from the converged state (22 atoms, 45 k-points, 360-point k-mesh for the non-self-consistent bands, spin-polarised): 3.8 min on 8 vCPUs (Intel Xeon).", "Together these used 35 vCPU-minutes."]}}